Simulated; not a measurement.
{"formula": "Sr2Zr3O8", "space_group": "C2/m", "property": "spin–orbit splittings at the band edges", "method": {"name": "r²SCAN with spin–orbit coupling", "program": "dft", "known_error": "In our tests on 11 semiconductors with no atom heavier than tellurium, r²SCAN's split-off energies were typically 5% under the measured ones (in Carrier and Wei, arXiv:cond-mat/0403409), while its gaps are usually too narrow, and its spin splittings have had only one test against measurement (Sakano et al., arXiv:1205.3005)."}, "notes": ["The bands, and so the gap, were made self-consistent with spin–orbit coupling, with no atom moved.", "The crystal has an inversion, which with time reversal keeps every level twofold, so no band's spins are split.", "Coordinates of k are in the reciprocal axes of the conventional cell.", "The remaining notes are on the crystal's structure and ground state.", "The gap in r²SCAN is typically 20 to 30% too narrow, by our tests."], "values": {"r²SCAN_gap_without_the_coupling_eV": 4.43, "r²SCAN_gap_with_the_coupling_eV": 4.43, "valence_top_at": "near k = (0, 0.5, 0.5)", "conduction_bottom_at": "zone-boundary point k = (0, 0, 0.5)", "valence_spin_splitting_meV": 0, "valence_spin_splitting_coefficient_α_eV_Å": 0, "conduction_spin_splitting_meV": 0, "conduction_spin_splitting_coefficient_α_eV_Å": 0}, "structure": {"cell": {"a": 11.857, "b": 6.581, "c": 5.492, "beta": 110.93}, "sites": [["Sr", "4i", 0.2801, 0, 0.842], ["Zr", "2a", 0, 0, 0], ["Zr", "4h", 0, 0.2631, 0.5], ["O", "4i", 0.0966, 0, 0.4079], ["O", "4i", 0.3972, 0, 0.5465], ["O", "8j", 0.1037, 0.2163, 0.8916]], "relaxed_in": "r²SCAN", "starting_structure": "a guess, made by putting other elements into a structure that a learned potential had relaxed, and scaling its cell"}, "ground_state": {"method": "r²SCAN", "program": "dft", "energy_above_hull_meV_per_atom": 62, "magnetic_order": "none"}, "notes_on_the_results": {"notes": ["Without the coupling, neither edge is a threefold level that lies clear of the other bands, so no split-off energy is given."]}, "run_times": {"this_property": ["r²SCAN+SOC single point with band energies (13 atoms, 48 k-points, with a search for the band edges over many further k-points): 15 s on 16 vCPUs (AMD EPYC)."]}}